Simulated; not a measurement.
{"formula": "Pb8MnFe2F24", "space_group": "P2_1/c", "property": "magnetic ordering temperature, exchange couplings and magnons", "method": {"name": "r²SCAN+U (U = 1.7 eV on Mn and 2.5 eV on Fe) fit to collinear orders' energies, with a classical Monte Carlo", "program": "The DFT code and UppASD 6.0.2", "known_error": "On oxides and fluorides with a U it was mostly too low, and came within a quarter of the measured ordering temperature for 7 of 9 in our first test but only 1 of 11 in a second, where it gave 0.1 to 2 times the measured one, and it was far too high for a ferromagnetic iodide."}, "notes": ["These values belong to the calculated collinear order, which may well not be the real one, and another order would have others.", "The couplings are from the energies of collinear orders, with the relaxed crystal held. 15 runs were made, in cells of up to 140 atoms. The k-meshes have 6 to 12 points.", "The model leaves out anisotropy, which can hold a collinear order against a small gain.", "The Curie–Weiss temperature is much rougher than an ordering temperature, and can have the wrong sign where couplings compete.", "A coupling's neighbours are the number of such pairs that an atom of its first site has, on average.", "With the same couplings, quantum spins S would have mean-field and Curie–Weiss temperatures (S + 1)/S times as large as these classical ones.", "With a U the couplings and magnons may still be too strong. Classical spins order too low, which can hide that in the temperature.", "The values leave out spin–orbit coupling.", "The remaining notes are on the crystal's structure and ground state.", "In our tests on five chlorides and bromides, the gap in r²SCAN with a U was up to 1.5 eV too narrow. We have tested no fluoride, whose gap may be several eV too narrow.", "r²SCAN+U can choose the wrong magnetic order, or give one to a crystal that really has none."], "caution": "Some of these results are doubtful; see the notes after them.", "structure": {"cell": {"a": 9.394, "b": 5.63, "c": 20.142, "beta": 104.83}, "sites": [["Pb", "4e", 0.0969, -0.001, 0.8217], ["Pb", "4e", 0.1737, 0.0257, 0.6316], ["Pb", "4e", 0.3593, 0.5255, 0.7759], ["Pb", "4e", 0.439, 0.5029, 0.5878], ["Mn", "2a", 0, 0, 0], ["Fe", "4e", 0.2526, 0.5013, 0.9538], ["F", "4e", 0.1087, 0.6856, 0.9869], ["F", "4e", 0.1288, 0.2164, 0.9508], ["F", "4e", 0.1263, 0.7415, 0.2266], ["F", "4e", 0.1305, 0.246, 0.2282], ["F", "4e", 0.1355, 0.5708, 0.8603], ["F", "4e", 0.1402, 0.0577, 0.0959], ["F", "4e", 0.3427, 0.0713, 0.5491], ["F", "4e", 0.3564, 0.561, 0.321], ["F", "4e", 0.3687, 0.7125, 0.457], ["F", "4e", 0.3782, 0.1818, 0.4114], ["F", "4e", 0.3892, 0.2396, 0.6836], ["F", "4e", 0.3915, 0.7485, 0.1806]], "relaxed_in": "r²SCAN+U (U = 1.7 eV on Mn and 2.5 eV on Fe)", "starting_structure": "a measured one from the Crystallography Open Database"}, "values": {"curie_temperature_K": null, "mean_field_temperature_K": null, "curie_weiss_temperature_K": -206, "model_keeps_the_order": false, "magnon_bandwidth_meV": null, "mean_spins_with_what_they_induce_μB": {"Mn": 5.0, "Fe": 5.0}, "chief_couplings": [{"pair": "Mn–Fe", "distance_Å": 3.94, "neighbours": 2, "spins": "opposed", "J_meV": -21.3}, {"pair": "Mn–Fe", "distance_Å": 3.94, "neighbours": 2, "spins": "opposed", "J_meV": -17.6}, {"pair": "Fe–Fe", "distance_Å": 5.53, "neighbours": 1, "spins": "parallel", "J_meV": -1.0}, {"pair": "Fe–Fe", "distance_Å": 5.63, "neighbours": 2, "spins": "parallel", "J_meV": -0.27}, {"pair": "Fe–Fe", "distance_Å": 7.22, "neighbours": 1, "spins": "parallel", "J_meV": -0.41}]}, "ground_state": {"method": "r²SCAN+U", "program": "dft", "energy_above_hull_meV_per_atom": 0, "magnetic_order": "ferrimagnetic", "kind_of_order_is_decided_in_this_method": false}, "notes_on_the_results": {"notes": ["They are fitted to E = −Σ J e·e over pairs of unit vectors, so a positive J favours parallel spins. There are 8 couplings, out to 8.8 Å, which take in those of longer bonds. Of the couplings, 3 are too small to tell from none, and taken as none. The fit has no separate term for 5 bonds within that reach, the shortest at 7.25 Å, so their couplings are either missing or taken in by others. The fit misses the energies by 0.09 meV per spin, where those energies span 52 meV per spin.", "All of one atom's couplings add up to: Mn +77.8, Fe +37.0 meV. In such a sum each counts as positive where it favours this order. In the model, parallel spins lie 52 meV per spin above this order, with the structure held.", "Cooled in UppASD, the model ends in a spiral or canted state, 0.27 meV per spin below this order. That gain is 1.0% of the cooled state's energy. In that state the Fe–Fe pairs at 7.22 Å that are parallel in this order have a mean cosine of −1.00.", "In a classical Monte Carlo (UppASD) the cooled state orders at 23 K, against 211 K in mean field. Since that state isn't the collinear order that was calculated, neither of its temperatures is given as a value. In one direction its order has next to no stiffness, since its layers or chains are hardly coupled or since couplings cancel, and a lone layer or chain of such spins never quite orders. So the Monte Carlo's figure is only an estimate: the temperature at which the order spreads across the finite sample that was simulated, or across one of its layers. Whether and where the real crystal orders would depend on its anisotropy and on quantum fluctuations, which are left out. In a ferrimagnet the Curie–Weiss temperature describes only the susceptibility far above the transition, and says little about the transition itself.", "The remaining notes are on the crystal's structure and ground state.", "The magnetic order is undecided, since the lowest states are too close to rank with confidence."]}, "run_times": {"this_property": ["r²SCAN+U single point, 15 runs (spin-polarised): from 39 s (70 atoms, 12 k-points) to 4.6 min (140 atoms, 6 k-points) on 16 vCPUs (Intel Xeon), summing to 26 min.", "UppASD, classical Heisenberg Monte Carlo temperature scan with the model's ground state (6 spins and 16 couplings per cell, supercells of some thousands of spins): 58 s on 16 vCPUs (AMD EPYC).", "Together these used 7.1 vCPU-hours."]}}